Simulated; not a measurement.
{"material": "amorphous Si₆₄B₃₆ at 2.424 g/cm³", "nominal_atomic_percent": {"B": 36.0, "Si": 64.0}, "how_its_cells_were_made": "Learned potentials (NEPs) cooled 6 melts of about 100 atoms (starting temperature 2300 to 2800 K) at 4.9 to 24 K/ps, at the stated density. Of several coolings of each, the amorphous one of lowest energy was annealed by the learned potential PET-MAD. The amorphous ones were 6 from NEP89. VASP, in r²SCAN+rVV10 without spin, then relaxed each glass's atoms at 0 K. Springs hindered gas molecules from forming while it was hot. The density is an input. So fast a quench leaves far more dangling bonds than a real film has, and the composition may really crystallise or unmix.", "cells": 6, "density": {"method": "It's an input.", "g_per_cm3": 2.42}, "pressure": {"method": "The static pressure at that density, in r²SCAN+rVV10 by our DFT code.", "known_error": "It was within 1.5 GPa of VASP's in 19 films. It depends on the quench, and isn't a prediction of a deposited film's stress.", "gpa": 0.2}, "thermal_conductivity": {"method": "Calculated by the harmonic theory of Allen and Feldman, in r²SCAN+rVV10 without spin, by our plane-wave PAW DFT code. That relaxed each cell's atoms again at its volume, to 0.003 eV/Å, and found its force constants by perturbation theory, at 500 eV and the k-point (¼, ¼, ¼). They were interpolated to 4×4×4 wavevectors. The long-ranged forces of the Born charges are left out in every cell, where the filled and empty levels at that k-point, which may be a defect's, lie within 0.5 eV, and the levels there are smeared by 0.05 eV. A mode's diffusivity sums its couplings to the others by the heat flux, and we gave that sum's delta function a Gaussian's standard deviation of 1.2 to 1.4 meV, which is four spacings of the lower half of the modes. The modes have Bose–Einstein statistics, and the structure is frozen at every temperature. Anharmonicity, the long free paths of sound waves, any electrons' heat and a film's interfaces are left out.", "known_error": "It failed its check, and can read far too low. For 17 films of silicon nitride, silicon and carbon at room temperature, it gave a median 0.7 of the measured value, and 0.4 to 1.0 for eight in ten. It told them apart no better than one constant does. Hydrogenated silicon came out at a third of the measured value, and a bulk diamond-like carbon at under a tenth. Three carbon films read 0.8 to 1.5 at room temperature, and 0.4 to 0.9 at 100 K.", "numerical_tests": "In tests on ten networks' cells, more k-points moved the value at 300 K by 1% or less, and the Born charges' forces by up to 3%. Twice the atoms raised silicon's by 11%. VASP's force constants, with our own sum, agreed within about 1% in one cell.", "cautions": ["Some of these results are doubtful; see the notes after them."], "at_300_k_w_per_m_k": 0.743, "its_standard_error_over_the_cells": 0.01, "by_cell_at_300_k_w_per_m_k": {"1": 0.73, "2": 0.748, "3": 0.722, "4": 0.796, "5": 0.705, "6": 0.758}, "thermal_diffusivity_at_300_k_mm2_per_s": 0.376, "by_temperature_w_per_m_k": {"100 K": 0.412, "150 K": 0.563, "200 K": 0.653, "250 K": 0.708, "300 K": 0.743, "400 K": 0.783, "500 K": 0.803, "600 K": 0.815}, "notes_on_the_results": {"cautions": ["In every cell, halving or doubling the Gaussian changes the value at 100 K by 11 to 18%."]}}, "minimum_thermal_conductivity": {"method": "Cahill and Pohl's formula, for comparison, with the speeds of sound from Voigt's averages of VASP's r²SCAN+rVV10 elastic constants. For those a learned potential proposed how the ions follow a strain.", "known_error": "For 17 films, the value at 300 K was a median 0.75 of the measured one, and 0.55 to 1.5 for eight in ten. It told them apart no better than one constant does.", "longitudinal_and_transverse_speeds_km_per_s": [8.62, 4.99], "at_300_k_w_per_m_k": 1.3, "at_high_temperature_w_per_m_k": 1.7}, "thermodynamics": {"method": "Our harmonic sums over the same r²SCAN+rVV10 modes of our DFT code, at constant volume.", "known_error": "They weren't checked against measurements. They leave out anharmonicity, expansion, the glass transition and the configurational entropy.", "heat_capacity_j_per_g_k": {"100 K": 0.283, "150 K": 0.468, "200 K": 0.617, "250 K": 0.731, "300 K": 0.816, "400 K": 0.927, "500 K": 0.992, "600 K": 1.03}, "vibrational_entropy_at_300_k_j_per_k_and_mole_of_atoms": 16.4, "zero_point_energy_mev_per_atom": 77.1}, "vibrations": {"method": "Our sums over the same harmonic r²SCAN+rVV10 modes and Allen–Feldman diffusivities of our DFT code, with the cells pooled. A participation ratio is 1 where all atoms share a mode's energy equally.", "known_error": "They weren't checked against measurements. In four cells of various glasses, VASP's wavenumbers agreed within about 5 cm⁻¹ (root mean square). So small a cell describes the lowest band poorly, and overstates a localised mode's participation ratio.", "columns": ["per cent of the modes", "their mean diffusivity in mm²/s", "per cent of the conductivity at 300 K", "their mean participation ratio at Γ"], "by_wavenumber_per_cm": {"0 to 100": [2.9, 1.536, 16.2, 0.25], "100 to 200": [18.4, 0.566, 37.0, 0.4], "200 to 300": [15.0, 0.457, 22.7, 0.4], "300 to 400": [15.1, 0.324, 14.5, 0.41], "400 to 500": [17.8, 0.165, 7.6, 0.34], "500 to 600": [10.6, 0.06, 1.4, 0.19], "600 to 700": [6.5, 0.03, 0.3, 0.1], "700 to 800": [6.7, 0.024, 0.2, 0.09], "800 to 900": [4.0, 0.013, 0.1, 0.07], "900 to 1000": [2.2, 0.004, 0.0, 0.04], "1000 to 1100": [0.6, 0.001, 0.0, 0.03], "1100 to 1200": [0.2, 0.0, 0.0, 0.02], "1200 to 1300": [0.1, 0.0, 0.0, 0.02]}}, "run_times": ["r²SCAN+rVV10 relaxation, perturbation theory and Allen–Feldman sums in our DFT code, 6 runs (100 atoms): 490 to 629 s each on 16 vCPUs (AMD EPYC)."]}